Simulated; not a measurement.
{"step": "MoCp(CO)2(NO)* → MoCp(CO)2* + NO*", "covered_by": "(Cp)*, 2 in the cell, or 1.1 a nm²", "abbreviations": {"Cp": "cyclopentadienyl, C5H5"}, "face": "Mo(110)", "about": "Part of a network of reactions for the thermal atomic layer deposition of Mo on itself. The slab was cut from the crystal at rev-vdW-DF2's lattice (a = 3.149 Å), and is 6.7 Å thick, with its lowest 50% of atoms held. In rev-vdW-DF2's tests of this slab with Cl, CO and an adatom, a finer k-mesh than the energies' moved an energy of adsorption by up to 0.03 eV (1.5%), a wider cell (where the site was the same) by 0.02 eV (0.8%), and more held layers by 0.02 eV (0.9%), where the percentages are of those energies' mean size. ", "method": "Plane-wave PAW DFT in our DFT code. rev-vdW-DF2 made the structures and vibrations, from starts that learned potentials proposed, and r²SCAN+rVV10, optB88-vdW and RPBE are single points on those structures. optB88-vdW is close kin to rev-vdW-DF2, so their agreement shows little. RPBE has no dispersion, so it binds large fragments too weakly, to the slab and to each other. A star marks what is adsorbed. Energies are electronic, with no zero-point energy unless they say so. PET-MAD ran with D3 dispersion. The slab is Mo100, with its lowest 50 atoms held, in a cell of 1.75 nm² by 25 Å, with a dipole correction. Its k-mesh is 2×2 shifted for structures and 3×3 for energies, which are extrapolated from a Gaussian smearing of 0.2 eV. Each energy had a search for lower electronic states. rev-vdW-DF2's also tested for a magnet, and the other methods have spin only where it found one. In a bond or a structure the slab's atoms are marked (s) and the layer's (l), and z is from the slab's highest atom under the layer alone. Atoms count as bonded within 1.22 times the sum of their covalent radii plus 0.1 Å, and hollows of different stacking aren't told apart. Wavenumbers are with the slab held still, so by the reduced mass the stretch of a bond to one of its atoms is too low, by up to about half where that atom is much the lighter. The layer is held still too, so the stretch of a heavy atom's bond to one of its light atoms can be several times too low. The layer's copies are spectators, and whatever the equation names is added to them. Every structure has that same count, which stay whole on the slab but are arranged anew, and its energy is taken against the layer alone, as its own search arranged it, which needn't be the lowest way. What is added can squeeze the spectators into the rest of a small cell, which can cost more than on a wide face at this coverage. Only a metal atom that is added, bare or in a complex, may bond to spectators, and not if one of its ligands is their like. Any other bond to one counts as another species, and so as another step. Whether such a layer would form, or last at a process's temperature, isn't tested here. Each reactant and product is at its lowest found, in a cell of its own with the whole layer. But MoCp(CO)2(NO)* was sought by landing the free molecule, so a lower form may lie behind a barrier. A path may pass through such a form, and the values still count from the given one.", "the_layer_alone_in_rev-vdW-DF2": {"copies_by_their_bonds": {"C to 1 Mo; C to 2 Mo (×4)": 2}}, "search": "The learned potential PET-MAD began 18 scans and 40 guesses with the bonds half made, tried tops in 64 further arrangements of the spectators, and refined the lowest. DFT tried 3 of its lowest paths, and a lower one may exist. Moves between sites, of the spectators too, are taken to be faster than the step.", "known_errors": ["Against 15 barriers of small molecules on Ru, Rh, Ir and NiAl, derived from measurements (three are those of functionals that match molecular beams, one of them RPBE), the mean absolute error was 0.41 eV (46% of the mean size) in rev-vdW-DF2, 0.50 (55%) in r²SCAN+rVV10, 0.35 (39%) in optB88-vdW and 0.16 (18%) in RPBE. On average rev-vdW-DF2 put the 7 from the gas 0.56 eV (77%) too low, the 5 splittings on the surface 0.29 eV (31%) too low and the 3 recombinations 0.28 eV (22%) too high. In rev-vdW-DF2, 29 differences between them of over 0.2 eV (0.87 on average) were 58% off, and 86% had the right sign. So rev-vdW-DF2 missed our pass mark (0.2 eV and 25%, with differences under 50% off and 85% right in sign). RPBE met it. Trends between faces are barely tested. No measured case had a halogen, a precursor or a large ligand, or was on Mo or a silicide.", "In all 26 whole reactions that were checked against tabulated enthalpies (of metal halides, carbonyls and RuO₄), all four methods put the way from the gaseous precursor to the film too far uphill, by a mean 1.6 to 1.9 eV a molecule (47% to 57% of the mean size). Their spread doesn't show this error, and how it's shared among the steps is unknown.", "That check is of clean faces. Among spectators only two values were checked, water's binding among O on Ru and CO's barrier to burning among O on Rh (with 0.44 of a layer, against the measured 0.5), and the mean absolute error was 0.18 eV (20% of the mean size) in rev-vdW-DF2, 0.33 (37%) in r²SCAN+rVV10, 0.18 (21%) in optB88-vdW and 0.27 (30%) in RPBE. These are too few for a pass.", "A lower arrangement may exist. A fragment that is no step's reactant has seldom had such a start.", "Of 161 random states and tops on covered faces, a search twice as long from another seed found one lower by over 0.1 eV for 29 (18%), by 1.12 eV at most, and only a higher one for 25. It found one for 1 of the 2 that had none.", "In 14 random cases with no spin in the narrower cells, VASP's r²SCAN+rVV10 gave the saddles' heights over their two ends within 0.008 eV of this program's on average (1.0% of their mean size), and 0.04 eV at worst."], "outcome": "On the lowest proposed path DFT couldn't converge this step's saddle, so the barrier is only an estimate, which may be too high or too low. The top is no stationary point: DFT relaxed it with its reacting coordinates held where PET-MAD's path was highest, and with springs on any other bond within the adsorbate that was about to part. ", "top_above_the_free_molecule_eV": {"clean": {"rev-vdW-DF2": -5.62, "r²SCAN+rVV10": -6.26, "optB88-vdW": -5.43, "RPBE": -2.95}}, "entrance": "PET-MAD pressed the molecule through the layer onto the slab and lifted it off in several ways, and DFT relaxed only the highest point of the lowest one or two, with the height of its centre held and springs that keep its bonds from stretching far, which can raise it. A point whose layer then moved by over 0.8 Å is passed over, so the easiest way in may be lower. It lay 4.4 Å from the slab, and at -0.33 eV against the free molecule in rev-vdW-DF2. So no clear barrier over the gas was seen, but the potential may hide one further in.", "in_rev-vdW-DF2": {"apart": {"MoCp(CO)2(NO)*": "Mo to 3 Mo; C to 3 Mo (×2); O to 2 Mo (×2); O to 1 Mo; N to 3 Mo"}, "at_the_top": {"bonds_to_the_slab_Å": {"Mo1–Mo(s)": [2.62, 2.82, 3.07, 3.16], "C12–Mo(s)": [2.18, 2.26, 2.35], "O13–Mo(s)": [2.11], "C14–Mo(s)": [2.12, 2.26, 2.35], "O15–Mo(s)": [2.13, 2.52], "N16–Mo(s)": [2.0, 2.07, 2.2], "O17–Mo(s)": [2.05]}, "own_bonds_Å": {"Mo1–C2": 2.38, "Mo1–C4": 2.36, "C2–C4": 1.42, "Mo1–C6": 2.34, "C4–C6": 1.42, "Mo1–C8": 2.37, "C6–C8": 1.43, "Mo1–C10": 2.39, "C2–C10": 1.43, "C8–C10": 1.42, "Mo1–C12": 2.09, "C12–O13": 1.33, "Mo1–C14": 2.07, "C14–O15": 1.36, "N16–O17": 1.45}, "bader_charge_e": -3.04, "bader_charges_e": {"Mo1": 1.13, "C2": -0.12, "C4": -0.1, "C6": -0.12, "C8": -0.11, "C10": -0.11, "C12": -0.15, "O13": -1.09, "C14": -0.23, "O15": -1.08, "N16": -0.74, "O17": -0.68}, "work_function_eV": {"the_layer_alone": 4.06, "with_it": 3.86}, "wavenumbers_cm-1": "77i 39 67 90 129 139 148 161 174 215 261 284 315 321 325 334 344 366 394 427 439 504 513 550 582 587 672 787 806 819 821 824 895 902 996 1001 1044 1048 1057 1113 1121 1245 1346 1352 1413 1421 3137 3141 3151 3153 3162", "to_the_nearest_spectators_Å": ["O13–H(l) 2.69", "O15–H(l) 2.81"], "structure_Å": "Mo1 0.00 0.00 2.09; C2 0.03 -1.14 4.18; H3 0.15 -2.22 4.19; C4 1.08 -0.18 4.18; H5 2.14 -0.38 4.21; C6 0.49 1.11 4.09; H7 1.02 2.06 4.03; C8 -0.93 0.94 4.04; H9 -1.66 1.75 3.95; C10 -1.21 -0.44 4.10; H11 -2.19 -0.90 4.03; C12 2.00 0.00 1.48; O13 3.15 0.42 1.99; C14 -0.68 1.81 1.35; O15 -1.05 3.06 1.73; N16 -2.50 -2.56 1.19; O17 -1.24 -2.29 1.86; Mo(s) -0.96 -1.58 -0.04; Mo(s) -1.92 0.94 -0.12; Mo(s) 1.76 -1.53 -0.05; Mo(s) 0.86 1.09 -0.14; Mo(s) 3.52 1.01 0.00; Mo(s) -0.02 3.56 -0.08; Mo(s) -2.74 3.64 -0.05; Mo(s) -2.72 -4.11 -0.05; Mo(s) -3.77 -1.49 -0.04; H(l) 5.75 0.24 2.68; H(l) 0.13 5.49 2.50"}}, "doubts": ["Some of these results are doubtful; see the notes after them."], "notes_on_the_results": {"doubts": ["On PET-MAD 12 of 56 starts of MoCp(CO)2(NO)* broke up, so it may split where it reaches the slab, as most of those starts put it in a ready hole in the layer. Its state is only the lowest that stayed whole."]}, "run_times": ["a search for a fragment's layers with the learned potential PET-MAD (190 atoms): 2,971 s on 16 vCPUs (AMD EPYC).", "anneals by molecular dynamics, and relaxations with a learned potential, and not DFT (120 atoms): 97 s on one shared H100.", "relaxations with a learned potential, and not DFT (120 atoms): 1 s on one shared H100.", "rev-vdW-DF2 relaxation of a slab in our DFT code, 4 runs (120 atoms): 166 to 228 s each on 16 vCPUs (AMD EPYC).", "rev-vdW-DF2 single point on a slab in our DFT code, with a search for lower electronic states, 2 runs (120 atoms): 59 to 611 s each on 16 vCPUs (AMD EPYC).", "a search for a fragment's poses with the learned potential PET-MAD (117 atoms): 1,291 s on 16 vCPUs (AMD EPYC).", "a search for a step's saddles with the learned potential PET-MAD, 2 runs (117 to 137 atoms): 4,296 to 5,259 s each on 16 vCPUs (AMD EPYC, Intel Xeon).", "a search for a fragment's poses among spectators with the learned potential PET-MAD (137 atoms): 2,029 s on 16 vCPUs (AMD EPYC).", "rev-vdW-DF2 search for a saddle and its ends in our DFT code, with the learned potential PET-MAD choosing the steps (137 atoms): 4,121 s on 16 vCPUs (AMD EPYC).", "r²SCAN+rVV10 single point on a slab in our DFT code, with a search for lower electronic states, 2 runs (120 to 137 atoms): 259 to 431 s each on 16 vCPUs (AMD EPYC, Intel Xeon).", "optB88-vdW single point on a slab in our DFT code, with a search for lower electronic states, 2 runs (120 to 137 atoms): 110 to 423 s each on 16 vCPUs (AMD EPYC, Intel Xeon).", "RPBE single point on a slab in our DFT code, with a search for lower electronic states, 2 runs (120 to 137 atoms): 79 to 172 s each on 16 vCPUs (AMD EPYC).", "a run of our DFT code that needed more memory (137 atoms): 655 s on 16 vCPUs (Intel Xeon).", "rev-vdW-DF2 single point on a slab in our DFT code, with a search for lower electronic states (137 atoms): 329 s on 32 vCPUs (AMD EPYC).", "rev-vdW-DF2 force constants of an adsorbate by finite differences in our DFT code, 3 runs (137 atoms): 1,729 to 1,985 s each on 16 vCPUs (AMD EPYC, Intel Xeon)."]}